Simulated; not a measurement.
{"formula": "Ba2Sc2O5", "space_group": "C2/c", "property": "elastic stiffness", "method": {"name": "r²SCAN, from the stresses under strains of about 1% with the atoms relaxed, at 0 K", "program": "dft", "known_error": "In our tests of r²SCAN on semiconductors and insulators without moments, the bulk modulus was typically 6% from the measured one (167 crystals), and the shear modulus 4%, mostly too high (57)."}, "notes": ["The constants are the independent ones, in Voigt's notation, with x along a and y in the plane of a and b.", "The first three moduli are a polycrystal's, as Hill's means of Reuss's and Voigt's bounds, and they give the sound speeds and the Debye temperature. The hydrostatic bulk modulus is a single crystal's, in the limit of zero pressure. The minimum conductivity is Cahill's estimate of what vibrations alone would carry in the same solid fully disordered, at high temperature, and isn't the crystal's.", "An elastically stable crystal can still have unstable vibrations.", "The remaining notes are on the crystal's structure and ground state.", "The gap in r²SCAN is typically 20 to 30% too narrow, by our tests."], "caution": "The crystal's structure or ground state is in some doubt; see the notes after the results.", "structure": {"cell": {"a": 9.441, "b": 8.231, "c": 8.165, "beta": 91.52}, "sites": [["Ba", "8f", 0.2419, 0.4498, 0.3106], ["Sc", "8f", 0.0325, 0.2365, 0.0173], ["O", "4a", 0, 0, 0], ["O", "4c", 0.25, 0.25, 0], ["O", "4e", 0, 0.2841, 0.25], ["O", "8f", 0.1217, 0.3466, 0.5947]], "relaxed_in": "r²SCAN", "starting_structure": "a calculated one from the Materials Project"}, "values": {"bulk_modulus_GPa": 65.8, "shear_modulus_GPa": 27.4, "young_modulus_GPa": 72.2, "poisson_ratio": 0.32, "elastically_stable": true, "elastic_constants_GPa": {"C11": 127, "C12": 63.2, "C13": 73.1, "C22": 67.4, "C23": 50.4, "C33": 89.1, "C44": 40.5, "C55": 46.1, "C66": 38.5, "C15": 16.7, "C25": 9.7, "C35": 18.4, "C46": 7.5}, "density_g_per_cm3": 4.66, "hydrostatic_bulk_modulus_GPa": 58.6, "bulk_modulus_bounds_GPa": [58.6, 73.0], "shear_modulus_bounds_GPa": [23.3, 31.5], "universal_anisotropy_index": 2.0, "bulk_over_shear_modulus": 2.4, "young_moduli_along_x_y_z_GPa": [54.9, 31.8, 40.0], "linear_compressibilities_along_x_y_z_per_TPa": [-1.0, 11.6, 6.42], "longitudinal_sound_speed_km_per_s": 4.69, "transverse_sound_speed_km_per_s": 2.43, "mean_sound_speed_km_per_s": 2.72, "debye_temperature_K": 311, "minimum_lattice_thermal_conductivity_W_per_m_K": 0.78}, "ground_state": {"method": "r²SCAN", "program": "dft", "energy_above_hull_meV_per_atom": 145, "magnetic_order": "none"}, "notes_on_the_results": {"notes": ["The remaining notes are on the crystal's structure and ground state.", "Another structure of this formula, one from the Materials Project in space group Pbam, lies 127 meV per atom below the crystal."]}, "run_times": {"this_property": ["r²SCAN relaxation in a fixed cell for the elastic constants, 9 runs (18 atoms, 60 k-points): from 9 s (2 steps) to 20 s (5 steps) on 16 vCPUs (AMD EPYC), summing to 2.2 min."]}}